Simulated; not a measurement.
{"formula": "PbCu2O2", "space_group": "C2/c", "property": "relaxed structure and ground state", "method": {"name": "revPBE+D3", "program": "dft", "in_general": "The crystal is relaxed with density functional theory in a plane-wave PAW code, using revPBE+D3, with spin. That is revPBE, a GGA functional, with the D3(BJ) correction for dispersion forces. DFT starts from a learned potential's guess (PET-MAD or PET-OMat) where that lies near the starting structure, and from the starting structure too where the guess goes far. A few collinear magnetic orders are tried wherever a moment survives, and the relaxation keeps the starting symmetry unless such an order lowers it. All this is at 0 K, for perfectly ordered crystals, without zero-point energy, spin–orbit coupling or a Hubbard U.", "caveats": ["Spin–orbit coupling, which is left out, may narrow or close this gap. In our tests on 186 insulators with lead, pooled over methods from PBE and r²SCAN to hybrids and G₀W₀, it took 0.3 eV off the gap in the median, and up to 1.4."]}, "values": {"volume_Å3_per_atom": 14.58, "density_g_per_cm3": 8.35, "formation_energy_eV_per_atom": -0.531, "band_gap_eV": 0.48, "least_direct_gap_eV": 0.72, "magnetic_order": "none"}, "structure": {"cell": {"a": 8.095, "b": 8.068, "c": 6.151, "beta": 133.48}, "sites": [["Pb", "4e", 0, 0.3908, 0.25], ["Cu", "4a", 0, 0, 0], ["Cu", "4c", 0.25, 0.25, 0], ["O", "8f", 0.18, 0.1845, 0.2187]], "relaxed_in": "revPBE+D3", "starting_structure": "a measured one from the Crystallography Open Database", "before_relaxation": {"space_group": "C2/c", "cell": {"a": 8.222, "b": 8.289, "c": 6.015, "beta": 132.62}, "sites": [["Pb", "4e", 0, 0.3725, 0.25], ["Cu", "4a", 0, 0, 0], ["Cu", "4c", 0.25, 0.25, 0], ["O", "8f", 0.1708, 0.1833, 0.2101]]}}, "measured": ["Measured at an unlisted temperature: a = 8.222 Å, b = 8.289 Å, c = 6.015 Å and β = 132.62° (Szillat and Teske, Zeitschrift für anorganische und allgemeine Chemie 620, 1307, 1994; COD 1535315). The relaxed volume is 3.4% smaller. In the measured cell, the relaxed fractional coordinates put every atom within 0.16 Å of its measured place."], "notes_on_the_results": {"notes": ["Relaxed PbCu₂O₂: space group C2/c, 10 atoms in the primitive cell, 14.58 Å³ per atom, 8.35 g/cm³", "Neighbours: Pb has 4 O (2 at 2.31 and 2 at 2.47 Å) [PbO₄, all to one side, with angles of 78, 82, 88 and 152°]. Cu1 has 2 O at 1.86 Å (180° apart) and 2 Cu at 2.86 Å. Cu2 has 2 O at 1.86 Å (180° apart) and 2 Cu at 2.86 Å. O has 2 Cu at 1.86 Å (100° apart) and 2 Pb at 2.31 and 2.47 Å. The shortest Pb–Cu distance is 3.25 Å and Pb–Pb 3.54 Å.", "Formation energy: −0.531 eV per atom, from fcc Pb (space group Fm-3m), fcc Cu (space group Fm-3m) and O₂ molecules.", "Magnetism: no moments survive from a start with parallel spins.", "Band gap (revPBE+D3): 0.48 eV, indirect, from a point near k = (0.27, 0, −0.44) to the zone-boundary point k = (0, 1, 0). The least direct gap is 0.72 eV, at the zone-boundary point k = (0, 1, 0). Spin–orbit coupling, which is left out, may narrow or close this gap. In our tests on 186 insulators with lead, pooled over methods from PBE and r²SCAN to hybrids and G₀W₀, it took 0.3 eV off the gap in the median, and up to 1.4. Here k is in the reciprocal axes of the conventional cell."]}, "run_times": {"this_calculation": ["revPBE+D3 single point, 3 runs (10 atoms): from 9 s (60 k-points, spin-polarised) to 16 s (288 k-points) on 4 vCPUs (Intel Xeon), summing to 37 s.", "revPBE+D3 relaxation, 2 runs (10 atoms): 8 s (5×5×5 k-mesh, 2 steps) and 13 s (60 k-points, 7 steps) on 4 vCPUs (Intel Xeon).", "revPBE+D3 single point with band energies (10 atoms, 150 k-points, bands at 259 k-points): 6 s on 16 vCPUs (AMD EPYC).", "revPBE+D3 single point with band energies, 2 runs (10 atoms, 150 k-points): 11 s (bands at 15 k-points) and 14 s (bands at 71 k-points) on 4 vCPUs (Intel Xeon).", "s-dftd3, D3 dispersion energies at several volumes (10 atoms): 1 s on 4 vCPUs (AMD EPYC).", "Together these used 7.2 vCPU-minutes."]}}